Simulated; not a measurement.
{"formula": "MnCo3", "space_group": "I4/mmm", "property": "optical response and colour of a metal", "method": {"name": "r²SCAN", "program": "dft", "known_error": "In our tests on 21 metals, its reflectance near 633 nm missed the measured one by 4 percentage points in the median, but by 19 to 28 in copper, TiN and AuAl₂, and in an earlier test by 38 in VN."}, "notes": ["The spectrum is that of independent particles, without local fields or spin–orbit coupling. The free electrons' damping isn't calculated, but taken as 0.1 eV. The transitions between bands are smeared by 0.1 eV, and their lifetimes, which would smooth peaks and dips, are left out.", "A reflectance is a flat surface's at normal incidence, and the colour is that of its mirror reflection in daylight. They and ε are means over polarisations. The film is free-standing and has that mean ε, and the sunlight is AM1.5G. The sphere is far smaller than the wavelength, and a value for a range is a mean over photon energy.", "These are the figures of the magnetic order that is given, and can change much with that order. The plasma energy and colour can be far off if the moments are false.", "The lowest plasmon is taken as the first energy at which ε₁ rises through zero with an ε₂ under 2, or under 5 if that zero is sharp. The strongest peak of energy loss can lie far higher.", "The remaining notes are on the crystal's structure and ground state.", "r²SCAN puts the magnetic metals Cr, Fe and Co too low in energy beside many of their compounds, so one that has been made can seem unstable, most of all where that element is among its competing phases.", "r²SCAN can give a metal moments that are too large, or that the real one lacks, and can choose the wrong order."], "values": {"unscreened_plasma_energy_of_free_electrons_eV": 6.05, "least_unscreened_plasma_energy_over_polarisations_eV": 5.81, "polarisation_of_plasmon_and_onset": "none, as they are those of the mean ε", "lowest_plasmon_eV": 7.37, "interband_onset_eV": null, "reflectance_percent": {"450 nm": 53, "550 nm": 58, "633 nm": 60, "650 nm": 60}, "permittivity_at_633_nm": {"ε1": -5.7, "ε2": 20}, "interband_ε2": {"0.5 eV": 31, "0.75 eV": 41, "1 eV": 33, "1.25 eV": 29, "1.5 eV": 28, "2 eV": 19, "3 eV": 14, "5 eV": 7.7}, "plasmonic_quality_−ε1/ε2_at_633_nm": 0.29, "colour_CIELAB": {"L*": 81, "a*": 0, "b*": 5, "C*": 5}, "sunlight_absorbed_by_an_opaque_piece_percent": 36, "daylight_through_a_10_nm_film_percent": 24, "width_of_hyperbolic_range_eV": 0.0, "absorption_of_a_small_sphere_in_water_um2_per_um3": {"400 to 700 nm": 16, "700 to 1350 nm": 4.6}, "mean_interband_ε2_from_800_to_2500_nm": 33}, "structure": {"cell": {"a": 3.581, "c": 7.314}, "sites": [["Mn", "2a", 0, 0, 0], ["Co", "2b", 0, 0, 0.5], ["Co", "4d", 0, 0.5, 0.25]], "relaxed_in": "r²SCAN", "starting_structure": "a calculated one from the Open Quantum Materials Database"}, "ground_state": {"method": "r²SCAN", "program": "dft", "energy_above_hull_meV_per_atom": 146, "magnetic_order": "ferromagnetic"}, "notes_on_the_results": {"notes": ["The free electrons' plasma energy is 6.05 eV (6.2 across c and 5.8 along c). With the transitions between bands, the lowest plasmon lies at 7.37 eV, where the mean ε₁ rises through zero and ε₂, with the free electrons' part, is 3.0. With such a loss a zero counts only if its width is under a fifth of its energy, and this one's width is 1.42 eV. By axis, the lowest plasmons are: none under 8 eV (a zero at 7.39 eV is too damped) across c and 7.36 eV along c.", "Up to 8 eV, the mean ε₂ of the transitions between bands has local peaks of 42 at 0.8 eV and 4.6 at 7.7 eV. It is already over 1 at 0.3 eV, the lowest energy that is looked at, so no onset is given. A clear window, in which it stays under 1 just above the plasmon, is looked for only where the plasmon lies under 5 eV.", "The absorption of a small sphere of it in water has no strong, clear peak between 0.5 and 5 eV, but rises to 69 μm² per μm³ by 5 eV. The sphere's plasmon needs ε₁ near −3.5 and a small ε₂."]}, "run_times": {"this_property": ["r²SCAN single point with independent-particle optics (4 atoms, 4,500 k-points, 2,250-point k-mesh for the optics, 75 bands, k·p interpolation between the k-points, spin-polarised): 4.2 min on 4 vCPUs (Intel Xeon)."]}}